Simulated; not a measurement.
{"formula": "SrBe6ON4", "space_group": "C2/c", "property": "band gap", "method": {"name": "HSE06, without phonons or spin–orbit coupling, but for the values that name the coupling", "program": "dft", "known_error": "In our tests on crystals other than halides to which it gave 4 to 6 eV, HSE06 missed 14 measured band gaps by 0.4 eV on average, nearly always too narrow, and 28 edges of absorption by as much, either way."}, "notes": ["Coordinates of k are in the reciprocal axes of the conventional cell."], "values": {"band_gap_eV": 4.51, "gap_type": "indirect", "valence_top_at": "zone-boundary point k = (1, 0, 0)", "conduction_bottom_at": "zone-boundary point k = (1, 0, −0.5)", "least_direct_gap_eV": 4.61, "least_direct_gap_at": "Γ", "band_gap_with_spin_orbit_eV": 4.51}, "structure": {"cell": {"a": 13.894, "b": 5.752, "c": 4.979, "beta": 90.21}, "sites": [["Sr", "4e", 0, 0.2046, 0.25], ["Be", "8f", 0.1123, 0.3607, 0.7461], ["Be", "8f", 0.1963, 0.1092, 0.9369], ["Be", "8f", 0.2036, 0.3611, 0.3952], ["O", "4e", 0, 0.6586, 0.25], ["N", "8f", 0.1674, 0.3877, 0.0666], ["N", "8f", 0.1694, 0.1346, 0.5981]], "relaxed_in": "r²SCAN", "starting_structure": "a calculated one from the Open Quantum Materials Database"}, "ground_state": {"method": "r²SCAN", "program": "dft", "energy_above_hull_meV_per_atom": 0, "band_gap_eV": 3.8, "magnetic_order": "none"}, "notes_on_the_results": {"notes": ["Spin–orbit coupling doesn't change the gap in r²SCAN on this structure, and so is taken not to change HSE06's."]}, "run_times": {"this_property": ["HSE06 single point with band energies (24 atoms, 36 k-points, bands at 3 k-points): 9 s on 16 vCPUs (AMD EPYC).", "r²SCAN+SOC single point with band energies (24 atoms, 48 k-points, with a search for the band edges over many further k-points): 15 s on 16 vCPUs (Intel Xeon).", "Together these used 6.4 vCPU-minutes.", "Of these, the runs added for a study of the band edges with spin–orbit coupling (methods run: r²SCAN+SOC) used 4.0 vCPU-minutes.", "A calculation may also rest on runs that weren't added for it."]}}